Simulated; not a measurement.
{"material": "amorphous SiO₂/largely crystalline HfO₂ with an oxide layer of 75% Sc and 25% Mg", "family": "dipole layers between amorphous silica and largely crystalline hafnia", "design": {"dopant": "Mg", "codopant": "Sc", "share": 75}, "added_cations_1e14_per_cm2": {"Mg": 1.81, "Sc": 5.44}, "method": "Learned potentials made this structure. NEP89 quenched the two films, and PET-MAD relaxed them, and then, with every mass set to 25 u, melted the middle of the stack at 5000 K, held it at 3200 K for 4.5 ps, cooled it to 1400 K in 9 ps and then to 100 K, and relaxed it. r²SCAN at 500 eV (PAW, Γ point, dipole correction) then relaxed it for up to 12 steps, towards 0.12 eV/Å. Atoms tagged 0 stayed where the potentials put them, and those tagged 2 moved as one body. The undoped stacks' and crystalline oxides' values were calculated beforehand in the DFT code, with the same PAW files. A threshold shift is the vacuum step of a blank, which is the same stack with a layer of HfO₂, less this stack's.", "check_against_measurements": "This method missed its check: for six elements, differences between mean shifts were 0.32 V off, where 0.25 was allowed and predicting no change gives 0.44. That supports a large change's direction, and not its size. The other quantities are unchecked. Measured with Sc alone, in other stacks: −0.05 V for a whole film of its oxide, with fixed charge taken out (Adachi et al., ECS Transactions 11(4), 157, 2007).", "limits": "There is no silicon channel, gate metal or fixed charge, and the layer was put at the interface by hand. The potentials have no explicit long-range electrostatics. PET-MAD's energies favour large dipoles more than r²SCAN's do, so it probably exaggerates differences between layers. The slab's free faces can set its gap. The melt's height is fixed by an assumed volume for each oxide, which the added thickness mostly repeats.", "note": "This is one small glass. Its step scatters from glass to glass by 0.6 to 1.2 V, depending on the layer, so only the mean of many is a prediction. A state's shares are as the DFT code divides it among the atoms, and another division would give other shares.", "zero_of_the_shifts": "The blank only adds HfO₂ to HfO₂, which should shift nothing, yet its vacuum step lies 0.26 ± 0.05 V from that of the stack with no layer, for an unknown cause. So the zero of these shifts is unsure by about that much, and those from the blank were mostly more negative than the measured ones. This layer's mean shift is negative from the blank and positive from the stack with no layer, so the calculation doesn't show which way it moves a threshold.", "threshold_shift_of_all_cells_V": {"mean": -0.183, "standard_error": 0.07, "cells": 128, "mean_from_the_stack_with_no_layer": 0.082}, "r2SCAN": {"vacuum_step_hafnia_less_silica_eV": -1.679, "slab_gap_eV": 4.241, "highest_filled_state_shares": {"Si": 0.01, "O": 0.95, "Hf": 0.03, "Sc": 0.01, "Mg": 0.0}, "lowest_empty_state_shares": {"Si": 0.0, "O": 0.43, "Hf": 0.49, "Sc": 0.08, "Mg": 0.0}, "threshold_shift_V": 0.306, "largest_force_left_eV_per_angstrom": 0.095, "dopants": {"Mg": {"effective_coordination_number": 4.27, "oxygen_bond_angstrom": 1.978, "share_of_its_oxygens_on_Si": 0.56, "share_of_its_oxygens_on_Hf": 0.44}, "Sc": {"effective_coordination_number": 5.06, "oxygen_bond_angstrom": 2.082, "share_of_its_oxygens_on_Si": 0.59, "share_of_its_oxygens_on_Hf": 0.52}}, "Si_O_Si_bridges": 39, "oxygens_on_one_Si": 18, "O_O_bonds": 0}, "structure_from_the_learned_potentials": {"cell_angstrom": [10.5, 10.5, 29.0], "elements": "Si Si Si O Si O Si O O O O Si Si Si Si O O Si O Si Si O O Si O Si O O Si O O Si O Si O Si Si O Si Si Si O O O O O O O O Si O O O O Si O O O O O O O O O O O O O O O O O O Hf Hf O O O O O O O O O Hf O O O O O O O O Hf O O O Hf O Hf O O Hf O Hf Hf Hf O O O Hf O O Hf Hf O O Hf O O Hf Hf O O O Hf Hf O O Hf Hf O Hf O O O O Hf Hf O O Hf O O O Sc Mg O O Sc Sc O O O Sc O O Mg O O O Sc Sc", "tags": "1011110001110111010111011010011010000100011100000101010010010000010101112111121121112221222121112212112211222222221122221121211112112121121212211111111111111111111", "positions_angstrom": [[2.349, 5.904, 13.88], [4.583, 10.281, 6.391], [3.818, 5.709, 11.319], [2.925, 2.567, 14.157], [6.083, 7.454, 11.418], [8.367, 3.852, 10.342], [7.96, 3.932, 8.777], [3.571, 0.845, 5.633], [2.392, 4.998, 7.895], [3.587, 6.087, 14.903], [5.96, 6.998, 9.89], [6.01, 2.961, 15.347], [2.43, 1.911, 6.15], [4.217, 2.122, 13.306], [5.078, 2.966, 10.711], [2.827, 0.62, 10.0], [4.439, 0.126, 7.994], [1.739, 1.9, 15.01], [9.932, 1.533, 7.649], [7.901, 6.592, 13.583], [8.116, 2.421, 11.092], [3.99, 10.298, 17.792], [4.771, 2.489, 9.172], [1.758, 10.012, 10.566], [4.894, 4.562, 10.885], [3.667, 1.329, 8.796], [3.152, 6.278, 9.986], [2.744, 3.464, 5.722], [8.448, 7.494, 6.948], [7.313, 6.651, 12.087], [4.446, 0.549, 13.6], [3.612, 7.319, 6.678], [2.777, 5.216, 12.465], [7.721, 10.218, 6.21], [0.664, 5.128, 6.029], [2.115, 6.365, 8.727], [6.062, 6.389, 8.417], [8.813, 2.39, 12.536], [2.249, 4.91, 6.27], [8.604, 1.15, 8.503], [9.87, 1.815, 6.046], [3.986, 2.339, 11.734], [9.754, 8.076, 10.987], [1.351, 4.995, 14.825], [9.361, 3.34, 5.708], [0.924, 1.578, 5.581], [7.606, 2.42, 8.318], [9.434, 7.773, 8.226], [8.337, 8.736, 5.907], [10.391, 7.954, 9.522], [4.711, 6.505, 7.556], [6.493, 2.342, 11.167], [7.852, 10.403, 7.822], [4.647, 6.903, 12.087], [9.651, 4.77, 6.452], [9.295, 4.494, 8.024], [0.703, 6.538, 9.436], [6.132, 10.405, 5.864], [3.072, 6.178, 5.622], [9.323, 9.328, 17.54], [4.128, 8.732, 6.092], [7.008, 7.414, 7.642], [8.808, 6.131, 6.118], [6.715, 4.896, 8.406], [2.352, 7.602, 7.688], [0.667, 0.054, 11.626], [8.712, 0.802, 5.466], [0.933, 9.238, 9.373], [2.51, 1.845, 7.777], [8.749, 1.183, 10.148], [9.12, 7.639, 13.836], [8.763, 5.239, 13.93], [8.62, 1.643, 23.46], [0.423, 7.994, 18.154], [8.647, 10.182, 19.278], [9.375, 6.59, 17.851], [0.559, 8.038, 16.106], [8.59, 3.394, 21.506], [1.72, 2.54, 16.491], [0.752, 3.725, 18.5], [0.935, 8.629, 23.534], [1.97, 8.257, 19.524], [4.386, 5.134, 19.839], [3.489, 4.171, 17.708], [4.744, 5.132, 21.99], [8.623, 8.636, 23.47], [8.587, 10.383, 21.514], [9.988, 4.576, 16.317], [5.864, 3.385, 21.694], [3.374, 1.636, 23.472], [8.593, 6.894, 21.505], [5.49, 1.6, 16.076], [0.62, 6.888, 21.705], [3.085, 3.288, 19.459], [4.75, 7.243, 17.653], [7.172, 8.567, 19.46], [3.376, 8.627, 23.46], [7.334, 6.885, 23.087], [9.778, 1.305, 19.697], [10.0, 5.14, 21.992], [5.402, 3.097, 13.85], [7.084, 5.472, 18.84], [7.328, 3.389, 23.086], [3.341, 6.865, 21.512], [8.254, 6.9, 19.53], [2.766, 10.1, 19.342], [10.0, 8.635, 22.003], [3.334, 10.388, 21.516], [3.335, 3.376, 21.507], [3.374, 5.123, 23.466], [10.0, 1.637, 21.999], [0.933, 1.638, 23.529], [0.93, 5.137, 23.524], [7.331, 10.387, 23.094], [5.721, 9.273, 18.203], [4.438, 8.701, 19.823], [0.612, 3.387, 21.708], [2.085, 10.383, 23.104], [6.184, 8.633, 23.518], [0.613, 10.384, 21.72], [5.83, 4.009, 18.301], [3.478, 6.874, 19.192], [6.179, 5.136, 23.516], [2.179, 1.533, 19.502], [8.62, 5.144, 23.457], [9.229, 4.451, 18.211], [1.712, 4.56, 16.845], [7.679, 3.139, 18.084], [4.847, 2.48, 19.365], [2.083, 6.879, 23.097], [5.047, 7.286, 15.571], [7.023, 0.334, 18.31], [4.743, 1.637, 21.996], [9.63, 5.291, 19.958], [6.181, 1.642, 23.519], [10.021, 10.03, 14.043], [1.197, 10.102, 17.961], [4.752, 8.631, 21.994], [0.038, 10.041, 15.93], [5.859, 10.386, 21.71], [5.837, 9.152, 16.235], [2.084, 3.383, 23.095], [5.866, 6.881, 21.696], [1.861, 6.328, 17.968], [2.551, 8.965, 11.54], [4.184, 9.211, 12.636], [7.687, 1.526, 16.896], [9.69, 1.252, 16.704], [1.98, 0.311, 15.313], [0.139, 8.606, 12.647], [4.296, 10.451, 15.642], [9.785, 8.488, 19.883], [1.274, 7.11, 13.587], [7.619, 2.682, 15.256], [9.238, 3.419, 14.479], [5.776, 4.242, 16.318], [6.693, 6.782, 14.644], [10.17, 1.057, 12.83], [0.372, 2.225, 14.222], [5.948, 9.003, 11.763], [4.039, 8.679, 14.558], [10.295, 6.467, 15.032], [0.55, 1.645, 18.179]]}, "structure_after_r2SCAN": {"cell_angstrom": [10.5, 10.5, 29.0], "elements": "Si Si Si O Si O Si O O O O Si Si Si Si O O Si O Si Si O O Si O Si O O Si O O Si O Si O Si Si O Si Si Si O O O O O O O O Si O O O O Si O O O O O O O O O O O O O O O O O O Hf Hf O O O O O O O O O Hf O O O O O O O O Hf O O O Hf O Hf O O Hf O Hf Hf Hf O O O Hf O O Hf Hf O O Hf O O Hf Hf O O O Hf Hf O O Hf Hf O Hf O O O O Hf Hf O O Hf O O O Sc Mg O O Sc Sc O O O Sc O O Mg O O O Sc Sc", "tags": "1011110001110111010111011010011010000100011100000101010010010000010101112111121121112221222121112212112211222222221122221121211112112121121212211111111111111111111", "positions_angstrom": [[2.314, 5.777, 13.839], [4.583, 10.281, 6.391], [3.822, 5.661, 11.301], [2.918, 2.404, 14.176], [6.109, 7.379, 11.418], [8.355, 3.833, 10.347], [7.96, 3.932, 8.777], [3.571, 0.845, 5.633], [2.392, 4.998, 7.895], [3.547, 5.97, 14.853], [5.944, 6.984, 9.885], [5.998, 2.832, 15.304], [2.43, 1.911, 6.15], [4.202, 2.012, 13.282], [5.072, 2.928, 10.717], [2.83, 0.59, 9.989], [4.439, 0.126, 7.994], [1.706, 1.71, 14.974], [9.932, 1.533, 7.649], [7.872, 6.445, 13.556], [8.102, 2.397, 11.08], [3.905, 10.124, 17.745], [4.771, 2.489, 9.172], [1.782, 9.959, 10.553], [4.91, 4.523, 10.891], [3.667, 1.329, 8.796], [3.151, 6.25, 9.984], [2.744, 3.464, 5.722], [8.448, 7.494, 6.948], [7.303, 6.501, 12.054], [4.457, 0.442, 13.563], [3.612, 7.319, 6.678], [2.772, 5.13, 12.42], [7.721, 10.218, 6.21], [0.664, 5.128, 6.029], [2.115, 6.365, 8.727], [6.062, 6.389, 8.417], [8.793, 2.326, 12.524], [2.249, 4.91, 6.27], [8.604, 1.15, 8.503], [9.87, 1.815, 6.046], [3.97, 2.285, 11.719], [9.737, 8.039, 10.966], [1.326, 4.837, 14.765], [9.361, 3.34, 5.708], [0.924, 1.578, 5.581], [7.606, 2.42, 8.318], [9.434, 7.773, 8.226], [8.337, 8.736, 5.907], [10.392, 7.939, 9.508], [4.711, 6.505, 7.556], [6.484, 2.291, 11.16], [7.852, 10.403, 7.822], [4.65, 6.857, 12.07], [9.651, 4.77, 6.452], [9.295, 4.494, 8.024], [0.7, 6.522, 9.429], [6.132, 10.405, 5.864], [3.072, 6.178, 5.622], [9.237, 9.146, 17.508], [4.128, 8.732, 6.092], [7.008, 7.414, 7.642], [8.808, 6.131, 6.118], [6.715, 4.896, 8.406], [2.352, 7.602, 7.688], [0.696, -0.047, 11.638], [8.712, 0.802, 5.466], [0.938, 9.211, 9.359], [2.51, 1.845, 7.777], [8.751, 1.168, 10.144], [9.088, 7.493, 13.813], [8.722, 5.091, 13.897], [8.455, 1.395, 23.42], [0.307, 7.789, 18.114], [8.514, 9.952, 19.244], [9.269, 6.382, 17.816], [0.463, 7.857, 16.071], [8.425, 3.146, 21.466], [1.665, 2.33, 16.466], [0.618, 3.516, 18.421], [0.77, 8.381, 23.494], [1.86, 8.051, 19.46], [4.251, 4.912, 19.802], [3.414, 3.966, 17.658], [4.58, 4.883, 21.95], [8.459, 8.387, 23.43], [8.422, 10.134, 21.474], [9.942, 4.412, 16.237], [5.699, 3.137, 21.654], [3.209, 1.388, 23.432], [8.428, 6.645, 21.464], [5.472, 1.476, 16.049], [0.455, 6.64, 21.664], [2.999, 3.065, 19.406], [4.621, 7.071, 17.59], [7.05, 8.336, 19.406], [3.211, 8.378, 23.42], [7.169, 6.636, 23.046], [9.656, 1.067, 19.656], [9.835, 4.891, 21.951], [5.39, 2.983, 13.812], [6.922, 5.286, 18.768], [7.164, 3.141, 23.046], [3.176, 6.617, 21.472], [8.124, 6.664, 19.485], [2.657, 9.896, 19.273], [9.835, 8.386, 21.963], [3.17, 10.14, 21.475], [3.17, 3.128, 21.466], [3.209, 4.874, 23.426], [9.836, 1.389, 21.958], [0.768, 1.389, 23.488], [0.766, 4.889, 23.484], [7.167, 10.138, 23.054], [5.61, 9.073, 18.174], [4.314, 8.478, 19.785], [0.447, 3.139, 21.668], [1.92, 10.135, 23.064], [6.02, 8.384, 23.478], [0.448, 10.136, 21.68], [5.724, 3.8, 18.231], [3.36, 6.658, 19.129], [6.014, 4.888, 23.475], [2.065, 1.321, 19.46], [8.456, 4.895, 23.417], [9.141, 4.254, 18.127], [1.631, 4.35, 16.781], [7.583, 2.947, 18.015], [4.738, 2.25, 19.322], [1.919, 6.631, 23.057], [5.008, 7.146, 15.524], [6.916, 0.132, 18.276], [4.578, 1.388, 21.956], [9.478, 5.044, 19.906], [6.016, 1.394, 23.479], [9.968, 9.894, 14.001], [1.12, 9.904, 17.892], [4.587, 8.382, 21.953], [-0.016, 9.859, 15.886], [5.694, 10.138, 21.67], [5.796, 8.987, 16.215], [1.919, 3.135, 23.055], [5.701, 6.633, 21.655], [1.746, 6.102, 17.922], [2.601, 8.892, 11.477], [4.222, 9.123, 12.589], [7.609, 1.317, 16.847], [9.618, 1.064, 16.638], [1.932, 0.119, 15.254], [0.125, 8.498, 12.63], [4.269, 10.31, 15.605], [9.656, 8.247, 19.84], [1.242, 6.981, 13.562], [7.601, 2.54, 15.221], [9.226, 3.269, 14.443], [5.725, 4.116, 16.257], [6.659, 6.634, 14.606], [10.103, 0.926, 12.78], [0.357, 2.063, 14.177], [6.035, 8.918, 11.808], [4.029, 8.558, 14.505], [10.249, 6.296, 14.979], [0.438, 1.434, 18.154]]}, "run_times": ["melt and quench of 2 cells with the learned potential PET-MAD, 64 runs (163 atoms): 2,967 to 6,470 s each on 4 vCPUs (AMD EPYC, Intel Xeon).", "r²SCAN relaxation, 128 runs (163 atoms): 99 to 826 s each on 16 vCPUs (AMD EPYC, Intel Xeon).", "HSE06 single point, 4 runs (163 atoms): 669 to 952 s each on 16 vCPUs (Intel Xeon)."]}